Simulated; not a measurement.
{"material": "amorphous Si₅₂Ba₃₀B₁₈ oxide", "nominal_atomic_percent": {"B": 6.9, "Ba": 11.49, "O": 61.69, "Si": 19.92}, "how_its_cells_were_made": "The learned potential PET-MAD-S 1.6 cooled 6 melts of about 100 atoms (starting temperature 4000 to 4400 K) at 110 to 120 K/ps, with its pressure corrected to DFT's, to 45% of their starting temperature, and then to 300 K in a few ps. VASP, in r²SCAN+rVV10 without spin, then relaxed each glass's atoms and volume at 0 K. Springs kept the hot anions from pairing. So fast a quench leaves more disorder than a real glass has, and the composition may really crystallise or unmix.", "caution": "Some of these results are doubtful; see the notes after them.", "cell": "Number 2 of 6. One cell's values scatter about the glass's.", "atoms_in_the_cell": {"B": 8, "Ba": 11, "O": 63, "Si": 20}, "structure": {"method": "A learned potential's quench, last relaxed in r²SCAN+rVV10 by our DFT code.", "cubic_cell_side_angstrom": 11.546, "positions_angstrom": {"B": [[8.15, 7.72, 3.44], [5.6, 9.75, 3.57], [1.86, 5.95, 10.37], [0.01, 9.11, 8.18], [10.3, 0.08, 6.29], [9.6, 3.6, 9.01], [9.17, 6.71, 11.07], [10.33, 9.02, 3.18]], "Ba": [[11.43, 6.14, 7.04], [5.82, 0.18, 1.27], [7.37, 4.33, 6.37], [10.18, 0.95, 3.11], [3.83, 7.44, 7.9], [3.87, 7.52, 1.16], [0.92, 2.37, 8.67], [5.97, 10.63, 9.32], [2.25, 2.74, 2.28], [9.86, 10.34, 11.3], [8.03, 8.59, 6.82]], "O": [[6.99, 2.67, 1.65], [3.2, 3.22, 8.69], [3.14, 0.06, 0.77], [1.01, 0.43, 2.33], [2.05, 9.82, 4.89], [5.87, 6.83, 6.32], [1.58, 6.18, 9.16], [9.88, 4.58, 5.29], [5.8, 8.89, 4.65], [10.64, 4.25, 8.53], [2.31, 7.42, 3.6], [0.98, 9.29, 7.18], [0.04, 8.69, 3.68], [10.19, 5.21, 2.66], [6.1, 4.32, 11.34], [6.99, 10.86, 6.87], [3.06, 4.91, 3.79], [6.18, 11.03, 3.78], [4.7, 1.6, 3.21], [9.45, 3.23, 1.01], [8.57, 6.78, 9.85], [1.8, 2.07, 11.19], [4.12, 10.0, 7.51], [5.01, 9.47, 2.43], [6.53, 7.21, 11.43], [9.36, 8.21, 3.79], [5.0, 6.56, 3.7], [2.21, 9.56, 2.28], [4.51, 1.03, 7.9], [8.1, 1.68, 7.4], [6.35, 5.48, 9.27], [8.32, 4.11, 9.08], [5.06, 4.55, 2.14], [5.88, 3.01, 8.87], [2.2, 5.77, 0.03], [9.81, 2.22, 9.37], [10.07, 9.99, 2.33], [5.52, 4.15, 4.79], [11.39, 11.14, 5.61], [9.75, 5.59, 0.03], [2.16, 0.13, 6.8], [6.73, 1.48, 5.2], [0.57, 5.58, 4.36], [6.45, 8.11, 8.9], [2.95, 8.83, 10.43], [7.43, 8.0, 2.31], [7.53, 2.45, 10.7], [8.52, 11.36, 9.35], [0.41, 9.51, 9.45], [11.52, 3.12, 3.6], [2.33, 11.39, 9.79], [9.05, 7.82, 0.35], [2.37, 6.35, 6.05], [7.73, 5.13, 1.71], [4.35, 1.44, 10.42], [9.12, 0.19, 5.56], [7.54, 6.98, 4.43], [8.63, 0.75, 0.96], [10.4, 8.54, 7.91], [10.4, 0.46, 7.59], [1.01, 10.29, 0.16], [4.33, 0.27, 5.45], [7.19, 9.74, 0.2]], "Si": [[2.85, 0.94, 10.92], [5.94, 7.28, 4.8], [1.62, 8.88, 3.63], [2.11, 6.05, 4.53], [10.87, 4.52, 4.03], [9.1, 1.02, 8.54], [3.83, 11.44, 6.93], [1.79, 9.89, 10.28], [6.43, 4.18, 1.35], [6.85, 3.86, 9.9], [1.78, 10.91, 1.47], [1.27, 10.49, 6.14], [6.91, 6.89, 9.81], [4.72, 4.93, 3.72], [8.21, 2.23, 0.59], [9.31, 4.81, 1.4], [5.4, 0.82, 4.39], [4.43, 2.3, 8.94], [7.49, 8.28, 0.72], [7.61, 0.61, 6.24]]}}, "density": {"method": "The volume that VASP's r²SCAN+rVV10 gave after the learned potential's quench.", "known_error": "It was 4% from the measured density (root mean square) in 45 oxide glasses and dense films.", "g_per_cm3": 3.42}, "thermal_conductivity": {"method": "Calculated by the harmonic theory of Allen and Feldman, in r²SCAN+rVV10 without spin, by our plane-wave PAW DFT code. That relaxed the cell's atoms again at its volume, to 0.003 eV/Å, and found its force constants by perturbation theory, at 500 eV and Γ. They were interpolated to 4×4×4 wavevectors, with the long-ranged forces of the Born charges. A mode's diffusivity sums its couplings to the others by the heat flux, and we gave that sum's delta function a Gaussian's standard deviation of 1.3 meV, which is four spacings of the lower half of the modes. The modes have Bose–Einstein statistics, and the structure is frozen at every temperature. Anharmonicity, the long free paths of sound waves, any electrons' heat and a film's interfaces are left out.", "known_error": "It usually reads low, and it failed its check on films. For about 55 bulk oxide glasses at room temperature, it gave a median 0.8 of the measured value, and 0.65 to 1.1 for eight in ten. About a quarter of those were measured as diffusivities, which we multiplied by our own heat capacities. For 19 oxide and nitride films the median was 0.8 too, but that range was 0.5 to 1.6, and it predicted the changes between one laboratory's films no better than assuming none. In–Zn and In–Ga–Zn oxides read 0.45 to 0.75, and no oxide of Hf or Zr could be checked. Other temperatures are nearly unchecked, and the cold values can be much lower still, as Si₃N₄'s was at 100 K.", "at_300_k_w_per_m_k": 0.495, "along_x_y_and_z_at_300_k_w_per_m_k": [0.58, 0.422, 0.484], "by_temperature_w_per_m_k": {"100 K": 0.289, "150 K": 0.368, "200 K": 0.423, "250 K": 0.464, "300 K": 0.495, "400 K": 0.54, "500 K": 0.568, "600 K": 0.587}}, "dielectric_response": {"method": "Perturbation theory in r²SCAN+rVV10 by our DFT code, on a shifted 2×2×2 mesh, with the ions' part from the harmonic modes at Γ. One soft mode can dominate that part in a cell.", "known_error": "These weren't themselves checked against measurements. In 356 oxide cells both constants were a median 2% above those of a method in VASP, whose static constant erred by about 25% against measured oxides. That one was 1.6 to 1.8 times too high for five of nine films with much La or Zr, and only 0.4 to 0.6 of the four highest measured constants, those of Nb₂O₅, SrTa₂O₆, LaLuO₃ and a bismuth borate.", "electronic_dielectric_constant": 2.55, "static_dielectric_constant": 6.95, "mean_born_charges_e": {"B": 2.08, "Ba": 2.62, "O": -1.71, "Si": 3.12}}, "notes_on_the_results": {"caution": ["In this cell, as last relaxed in r²SCAN+rVV10 by our DFT code, boron has only two neighbours within 2 Å at 1 of 8 sites. The learned potential's fast quench often leaves such atoms, which a real glass needn't have. In r²SCAN+rVV10, cells with them typically have a harmonic mode at 1,800 to 2,100 cm⁻¹, which cells without them lack."]}, "run_times": ["r²SCAN+rVV10 relaxation, perturbation theory with a field and Allen–Feldman sums in our DFT code (102 atoms): 478 s on 16 vCPUs (AMD EPYC)."]}